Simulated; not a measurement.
{"what": "Modifying a surface, as before an etch: H replaced by I, on Ge(110), with one H on each top Ge atom", "coverage": "6 exchanges in the cell, which is 4.4 per nm², or 1 for each (1×1) cell of the unreconstructed face", "series": "The coverage changes, through 1, 3, 6, 9 and 12 in the cell.", "method": "Plane-wave PAW DFT in our DFT code, with a smooth cutoff centred on 570 eV, a Γ-centred 3×3 mesh, a dipole correction, and Gaussian smearing of 0.02 eV, extrapolated to zero. Slabs and gases were relaxed in r²SCAN+rVV10. RPBE, rev-vdW-DF2 and HSE06 are single points on the r²SCAN+rVV10 structures and lattice, and of those only rev-vdW-DF2 has dispersion. The cell keeps the untreated lattice, so a modified layer can be strained. Energies have no zero-point, thermal or spin–orbit terms, and none is a barrier. Each slab's energy had a search for lower electronic states, spin-polarised ones included (a lighter one in HSE06). Each gas is the lowest of a few shapes, in each functional's own lowest spin, which needn't be the measured ground state.", "starting_surface": "Ge₆₀H₂₄, over 135.8 Å². The slab was cut from the bulk crystal, with 5 atomic layers and an H-capped back. The lowest layer and its H are held.", "search": "Basin hopping with short anneals, on the learned potentials PET-MAD-XS and PET-MAD-S (1.6), which have no spin, tried 9,926 structures, with the added atoms on the surface, in its bonds and beneath it. The lowest structures on like materials, at a lower coverage (repeated at other sites) and with other added elements were also tried here, first on a learned potential. The surface's own atoms could move, but none was added or lost beyond the exchange, which fixes only the net composition. A structure didn't count if a molecule had come off (but for a hydride that hydrogen bonds hold), if two like added atoms had bonded, if one lay among the held atoms, or if it stood over 6 Å above the starting top. DFT calculated 16 of them and relaxed 11, with PET-MAD-S choosing the optimiser's steps. The lowest in this cell needn't be the real surface's form, nor one that it can reach.", "known_errors": "This kind's check against measurements passed for structures, and missed for energies and levels. In r²SCAN+rVV10, 25 bond lengths of adatoms on metals, Si and Ge were off by a mean 1.3% (0.03 Å), and the commonest site was right in all 30 layers, though for I on Ni(100) the lowest structure was a rebuilt one, and not the measured overlayer. It overbound H, O, Cl and I on metals by a mean 12% of the bond to the free atom (0.41 eV in 14 cases, against a mark of 8%), and by 28% in the four with a halogen. On those 14, rev-vdW-DF2 erred by 12% and RPBE by 5%. They take the lowest calculated coverage, which can be below the measured one. In r²SCAN+rVV10, eight changes of a work function, ionisation energy or electron affinity were off by a mean 38% (0.51 eV, against a mark of 25%), and 11 of 12 measured signs were right. The largest error was 87% (2.6 eV), for O on diamond, where the search found a rebuilt layer that the real surface needn't have. No binding energy was checked on a semiconductor. Against nine measured enthalpies of reactions among main-group gases, the bare electronic energies were off by a mean 2% (0.16 eV) in r²SCAN+rVV10, 8% in RPBE, 5% in rev-vdW-DF2 and 2% in HSE06. Against four of tungsten's fluorides, which also lack spin–orbit coupling, r²SCAN+rVV10 overbound by a mean 7% (0.9 eV). Removal energies haven't been checked against measurements, and aren't etch rates. They can jump by several eV between coverages, with how well the hole heals. Of about 1,600 whose remaining atoms another calculation also reached, a fifth were over 10% lower with the rest in its lowest known form. RPBE's removal energies can be far below the others'. In one test each on Si, TiN and HfO₂, relaxing the slabs in RPBE at its own volume raised them by 1, 5 and 19% (up to 0.65 eV), which closed under a fifth of that difference. A second search, twice as hard and from another seed, ended over 0.05 eV a cell above or below the first in 3 of 78 plain overlayers, and in 33 of 76 rebuilt layers. Those 33 differed by a median 3% of the mean reaction energy (0.04 eV), and four by over 10%. On the same structures and one k-point, VASP differed from our DFT code by a mean 0.7% in both 173 reaction energies (0.01 eV) and 100 removal energies (0.03 eV).", "lowest_structure_in_r²SCAN+rVV10": "The added atoms lie on the surface, and break none of its back bonds.", "reaction_energies_eV (negative is downhill)": [{"reaction": "H(surface) + HI(g) → I(surface) + H₂(g)", "mean_from_the_starting_surface": {"r²SCAN+rVV10": -0.92, "RPBE": -0.48, "rev-vdW-DF2": -0.91, "HSE06": -0.62}, "methods_on_its_sign": "they agree", "mean_from_3_to_6_in_the_cell": {"r²SCAN+rVV10": -0.83, "RPBE": -0.31, "rev-vdW-DF2": -0.81, "HSE06": -0.5}}, {"reaction": "H(surface) + 1/2 I₂(g) → I(surface) + 1/2 H₂(g)", "mean_from_the_starting_surface": {"r²SCAN+rVV10": -0.96, "RPBE": -0.52, "rev-vdW-DF2": -0.92, "HSE06": -0.69}, "methods_on_its_sign": "they agree"}], "taking_off_an_atom": {"about": "The energy to take one atom of the surface into the gas, alone or with ligands from within 5 Å. PET-MAD-S ranked up to 12 unlike atoms that have enough within that reach, mostly with only their own and the nearest others, and DFT relaxed what the easiest of those left behind. That had no further search, so each value is an upper bound on its reaction's energy in this cell. A lone atom was taken from a modified site. Bonds and moves are net changes, since a like atom can drop into the hole. Only these products were tried.", "from_this_surface": [{"leaves_as": "GeI(g)", "its_unpaired_electrons_in_r²SCAN+rVV10": 1, "energy_eV": {"r²SCAN+rVV10": 4.31, "RPBE": 2.41, "rev-vdW-DF2": 3.48, "HSE06": 3.85}, "methods_on_the_sign": "they agree", "bonds_cut": {"Ge–Ge": 3}, "net_bonds_gained_by_the_rest": {"Ge–Ge": 2}, "its_ligands": "It had 1 of its 1 ligand already.", "atoms_tried": 4, "largest_move_of_the_rest_Å": 1.28, "doubts": ["Some of these results are doubtful; see the notes after them."], "notes_on_the_results": {"doubts": ["It has little or no gap in r²SCAN+rVV10, and the mesh was chosen for a slab with one."]}}, {"leaves_as": "GeI₂(g)", "its_unpaired_electrons_in_r²SCAN+rVV10": 0, "energy_eV": {"r²SCAN+rVV10": 3.42, "RPBE": 1.03, "rev-vdW-DF2": 2.42, "HSE06": 2.63}, "methods_on_the_sign": "they agree", "bonds_cut": {"Ge–Ge": 3, "Ge–I": 1}, "net_bonds_gained_by_the_rest": {"Ge–Ge": 1, "Ge–I": 1}, "its_ligands": "It had 1 of its 2 ligands, and took 1 from other atoms.", "atoms_tried": 3, "largest_move_of_the_rest_Å": 1.74}, {"leaves_as": "GeI₄(g)", "its_unpaired_electrons_in_r²SCAN+rVV10": 0, "energy_eV": {"r²SCAN+rVV10": 5.05, "RPBE": 1.88, "rev-vdW-DF2": 3.89, "HSE06": 3.97}, "methods_on_the_sign": "they agree", "bonds_cut": {"Ge–I": 3, "Ge–Ge": 3}, "net_bonds_gained_by_the_rest": {"Ge–Ge": 1, "Ge–I": 1}, "its_ligands": "It had 1 of its 4 ligands, and took 3 from other atoms.", "atoms_tried": 2, "largest_move_of_the_rest_Å": 1.64}], "from_the_starting_surface": [{"leaves_as": "GeH(g)", "its_unpaired_electrons_in_r²SCAN+rVV10": 1, "energy_eV": {"r²SCAN+rVV10": 5.27, "RPBE": 4.0, "rev-vdW-DF2": 4.51, "HSE06": 5.09}, "methods_on_the_sign": "they agree", "bonds_cut": {"Ge–Ge": 3}, "net_bonds_gained_by_the_rest": {"Ge–Ge": 2}, "its_ligands": "It had 1 of its 1 ligand already.", "atoms_tried": 2, "largest_move_of_the_rest_Å": 1.29, "doubts": ["Some of these results are doubtful; see the notes after them."], "notes_on_the_results": {"doubts": ["It has little or no gap in r²SCAN+rVV10, and the mesh was chosen for a slab with one."]}}]}, "the_modified_layer": {"about": "All in r²SCAN+rVV10, as means over each group. For the surface's own atoms, two numbers are the values before and after the modification. Bonds are judged by distance. A back bond joins two of the starting surface's atoms, other than H and terminal groups, and counts as broken once it's 25% longer or another atom has gone into it. ICOHP (more negative for a stronger covalent bond, and not a bond energy) and the bond order ICOBI come from our DFT code's own, still provisional projection, and compare only between bonds of the same elements. Bader's charges are left out where their basins are in doubt. Löwdin's depend on the projection, and show only trends.", "added_atoms": [{"atoms": "6 I, bonded to 1 Ge", "height_over_those_Å": 2.22, "Bader_charge_e": -0.32, "Löwdin_charge_e": -0.09, "I–Ge": {"length_Å": 2.551, "ICOHP_eV": -4.83, "ICOBI": 0.91}}], "lowest_and_highest_added_atom_over_the_starting_top_Å": [0.91, 0.91], "mean_distance_to_the_nearest_like_added_atom_Å": {"I": 4.0}, "the_surface's_atoms": [{"atoms": "6 Ge, bonded to 1 I of the added atoms", "rise_Å": -0.05, "Bader_charge_e": [0.31, 0.24], "change_of_Löwdin_charge_e": 0.04, "back_bonds_an_atom": {"before": 3.0, "kept": 3.0}, "kept_back_bonds": {"to": "Ge", "length_Å": [2.433, 2.426], "ICOHP_eV": [-5.32, -5.33], "ICOBI": [0.921, 0.889]}}], "broken_back_bonds_in_the_cell": 0}, "levels_eV": {"about": "The edges are the highest filled and lowest empty levels on the mesh, from the vacuum over the top face. The whole slab's are often states of its untreated back, so the upper half's take only levels with a third or more of their weight above about the starting slab's middle, and can jump by 1 eV or more as a level crosses that share. They are a thin slab's, which may be surface states, and aren't the bulk's ionisation energy or electron affinity.", "edges": {"r²SCAN+rVV10": {"before": {"whole_slab": [-4.43, -3.41], "upper_half": [-4.43, -3.41]}, "after": {"whole_slab": [-5.19, -4.23], "upper_half": [-5.19, -4.23]}}, "HSE06": {"before": {"whole_slab": [-4.59, -3.19], "upper_half": [-4.59, -3.19]}, "after": {"whole_slab": [-5.41, -4.05], "upper_half": [-5.41, -4.05]}}}, "rise_of_the_vacuum_level_over_the_held_atoms'_potential": {"r²SCAN+rVV10": 0.81, "RPBE": 0.74, "rev-vdW-DF2": 0.75, "HSE06": 0.85}}, "other_structures": {"others_that_r²SCAN+rVV10_relaxed_to_within_0.01_to_0.2_eV_a_cell": 1, "some_with_other_sites_or_bonds (which needn't be the next lowest)": [{"r²SCAN+rVV10_energy_above_this_one_eV_a_cell": 0.85, "added_atoms": "6 I bonded to 1 Ge. Broken bonds of the surface's own: 1. New ones: 1."}]}, "structure": {"about": "Relaxed in r²SCAN+rVV10, in Cartesian Å, and without its 48 deepest atoms.", "cell": [[12.0, 0.0, 0.0], [0.0, 11.313, 0.0], [0.0, 0.0, 30.0]], "added": ["I 8.00 9.70 13.35", "I 8.00 4.05 13.35", "I 4.00 4.04 13.35", "I 0.00 4.04 13.35", "I 0.00 9.70 13.35", "I 4.00 9.70 13.35"], "others": ["H 6.00 0.59 12.46", "H 10.00 0.59 12.46", "H 2.00 6.25 12.46", "H 2.00 0.59 12.46", "H 6.00 6.25 12.46", "H 10.00 6.25 12.46", "Ge 2.00 7.08 11.18", "Ge 6.00 1.42 11.18", "Ge 10.00 1.42 11.18", "Ge 6.00 7.08 11.18", "Ge 2.00 1.42 11.18", "Ge 10.00 7.08 11.18", "Ge 8.00 8.44 11.13", "Ge 8.00 2.79 11.13", "Ge 4.00 2.79 11.13", "Ge 0.00 2.79 11.13", "Ge 4.00 8.44 11.13", "Ge 0.00 8.44 11.13", "Ge 2.00 5.66 9.20", "Ge 6.00 0.00 9.20", "Ge 10.00 0.00 9.20", "Ge 10.00 5.66 9.20", "Ge 2.00 0.00 9.20", "Ge 6.00 5.66 9.20", "Ge 8.00 9.92 9.20", "Ge 4.00 9.92 9.20", "Ge 8.00 4.26 9.20", "Ge 4.00 4.26 9.20", "Ge 0.00 4.26 9.20", "Ge 0.00 9.92 9.20"]}, "second_code": {"method": "r²SCAN+rVV10 single points on the same structures, in our DFT code and in VASP (600 eV), in eV. Both use one k-point, so they compare the codes and aren't converged values.", "H(surface) + HI(g) → I(surface) + H₂(g)": {"our DFT code": -0.92, "VASP": -0.9}, "taking off GeI₄(g)": {"our DFT code": 5.07, "VASP": 5.05}}, "run_times": ["r²SCAN+rVV10 relaxation of the starting surface in our DFT code, with other functionals' single points (84 atoms): 1,181 s on 16 vCPUs (AMD EPYC).", "r²SCAN+rVV10 relaxations of a gas in our DFT code, with other functionals' single points, 7 runs (2 to 5 atoms): 29 to 588 s each on 8 vCPUs (AMD EPYC).", "relaxations with the treatment undone, on the learned potential PET-MAD-S (1.6): 76 s on 16 vCPUs (AMD EPYC).", "r²SCAN+rVV10 relaxations of the surfaces that products leave behind, in our DFT code, with other functionals' single points, 2 runs (79 to 82 atoms): 1,580 to 11,461 s each on 16 vCPUs (AMD EPYC, Intel Xeon).", "HSE06 single points in our DFT code, from r²SCAN+rVV10's states, 2 runs (84 atoms): 108 to 216 s each on one H100.", "a look for atoms to remove, on the learned potential PET-MAD-S (1.6), 2 runs: 17 to 59 s each on 16 vCPUs (AMD EPYC 9755, Intel Xeon).", "basin hopping on the learned potentials PET-MAD-XS and PET-MAD-S (1.6), 2 runs (84 atoms): 671 to 758 s each on 16 vCPUs (Intel Xeon).", "r²SCAN+rVV10 relaxations of a coverage's candidates in our DFT code, with other functionals' single points (84 atoms): 2,652 s on 16 vCPUs (AMD EPYC).", "relaxations with a learned potential, and not DFT, 2 runs (84 atoms): 1 s each on one shared H100.", "single point with r²SCAN+rVV10 in our DFT code, 3 runs (79 to 84 atoms): 129 to 170 s each on 16 vCPUs (AMD EPYC 9755, Intel Xeon 6975P-C)."]}